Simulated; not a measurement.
{"material": "perovskite SrTiO₃ with 2 Na for Sr and 1 O vacancy in 4 formula units, in the lowest arrangement found, stress-free", "wanted": "its permittivity, soft modes and gap, as a capacitor's dielectric", "series": ["perovskite SrTiO₃ with n times 2 Na for Sr and 1 O vacancy, in the lowest arrangement found, stress-free: the share changes", "perovskite SrTiO₃ with 2 M for Sr and 1 O vacancy in 4 formula units, in the lowest arrangement found, stress-free: M changes"], "method": "Plane-wave PAW DFT in VASP 6.6.1 (a patched build, r10), at 0 K and without spin, in a neutral periodic cell, Sr₂Na₂Ti₄O₁₁. It has a cutoff of 600 eV, mostly the GW potentials, a correction for Pulay stress, and 16 k-points, moved a quarter of a step off Γ. The learned potential PET-MAD relaxed all 7 distinct arrangements of the added and missing atoms. It then searched for distortions from 188 shaken starts, and PBEsol relaxed its lowest 4 minima and went on from the lowest. The arrangements had two searches, of which the second and longer favoured symmetric ones, and replaced the first only if PBEsol put it 3 meV per formula unit lower. As the cell repeats, its added Na atoms form endless sheets of sites under 4 Å apart. Each functional relaxed the atoms and the lattice itself, and went on downhill wherever a vibration at Γ was unstable, alone or with a strain, whose stiffness was taken from the learned potential. So only distortions with this cell's period were tried. Force constants are by central differences: along all 54 directions in PBEsol, and along the soft and polar ones (15 in r²SCAN+rVV10 and 13 in the LDA) in the others, with PBEsol's between the rest. Optical permittivities and Born charges are by perturbation theory, which VASP doesn't have for meta-GGAs. So each permittivity that is labelled r²SCAN+rVV10 has that functional's structure and forces, but PBEsol's optical part and Born charges on that structure. For fields of 1 MV/cm, the atoms are relaxed at fixed strain under the field's forces on their zero-field Born charges, with the symmetry that the field leaves. Gaps are on a finer mesh through Γ. A hybrid's is for the r²SCAN+rVV10 structure, as PBEsol's gap there plus the hybrid's change from it on a coarse mesh. The dielectric-dependent hybrid is PBE0 with its share of exact exchange set to 1 over PBEsol's mean optical permittivity there. In r²SCAN+rVV10 the force on an atom of Na has a numerical ripple as it crosses the real-space grid. That was measured by sliding the whole crystal rigidly, at one k-point, and taken off the force constants, though some of it remains in the structure and in the values in a field. ", "definitions": "Permittivities are relative and at fixed strain, for one domain with classical ions at 0 K, and have no part from moving walls, hopping defects or carriers. a, b and c are the conventional axes of the ideal perovskite structure, as this cell deforms them. Where it shears them, values along a, b and c are along the three perpendicular directions that lie nearest to them. A mean is a third of the trace. A numerical range is for every force constant being 0.1 eV/Å² stiffer or softer, and a permittivity is given as over a value where a direction that carries a dipole is too flat to resolve. The permittivity between two fields is the change in electric displacement over the change in field, each applied to the relaxed cell. An axis's soft mode is the lowest transverse vibration that gives at least a tenth of the ions' permittivity along it, or else the one that gives most. Where several give about a tenth, a slight change in the forces can change which that is. A negative frequency is an imaginary one. A polar distortion is one that allows a polarisation which the ions on their ideal sites wouldn't, and may be only a dopant's off-centring. Shifts are from the nearest ideal sites, less the anions' mean shift. Their polarisation has no part from the electrons, and includes that of the atoms that move around a dopant or vacancy, which isn't ferroelectricity. Space groups hold within 0.012 Å, and coordinations are Hoppe's effective ones. A cell's framework is the bonds of the cations on Ti's sites, up to 1.3 times each one's mean length. The cell counts as its phase while it keeps most of the ideal framework's bonds, gains few others, and keeps roughly its shape, so it may be tilted, distorted, or rebuilt around a dopant.", "known_errors": ["Against measurements, where the first method is judged by marks that were set beforehand. In these checks alone, a cell with any polar distortion counts as having a 1/ε of 0, since none of the measured crystals is ferroelectric.", "1/ε of titanates and KTaO₃ at room temperature, in r²SCAN+rVV10, PBEsol and the LDA: 5 values are off by a mean 46%, 61% and 32%, or with signs −43%, −61% and −12% (mark 20%). That misses. Scored again afterwards, with each polar cell's own permittivity: 5 values are off by a mean 36%, 42% and 32%, or with signs −33%, −41% and −12%.", "1/ε of rutile, titanates and BaZrO₃ under 50 K, in r²SCAN+rVV10, PBEsol and the LDA: 6 values are off by a mean 32%, 49% and 31%, or with signs −27%, −49% and −2.7% (mark 20%). That misses.", "1/ε between undoped oxides or their axes, in r²SCAN+rVV10, PBEsol and the LDA: 20 changes are off by 23%, 24% and 26% of their mean size (mark 50%); the sign is right in 20, 20 and 20 of 20 (mark 80%). That passes. Scored again afterwards, with each polar cell's own permittivity: 20 changes are off by 24%, 26% and 26% of their mean size; the sign is right in 20, 19 and 20 of 20.", "1/ε with doping or alloying, in rutile, perovskites and MgO, where Al in rutile has only a sign, in r²SCAN+rVV10, PBEsol and the LDA: 7 changes are off by 132%, 122% and 136% of their mean size (mark 50%); the sign is right in 8, 5 and 7 of 10 (mark 80%). That misses. Scored again afterwards, with each polar cell's own permittivity: 7 changes are off by 62%, 72% and 63% of their mean size; the sign is right in 8, 6 and 7 of 10.", "Whether a crystal, alloy or strained film is ferroelectric when cold, in r²SCAN+rVV10, PBEsol and the LDA: it's right in 17, 15 and 17 of 19 (mark 80%). That passes.", "SrTiO₃'s permittivity between ±1 MV/cm at room temperature, from a fit that is probably extrapolated, and which of two directions in rutile a field lowers more, in r²SCAN+rVV10, PBEsol and the LDA: 1 value is off by 39%, 54% and 17%, or with signs 39%, 54% and 17% (mark 30%); the sign is right in 1, 1 and 1 of 1 (mark 100%). That misses.", "Undoped oxides' soft modes at room temperature, in r²SCAN+rVV10, PBEsol and the LDA: 11 values are off by a mean 17%, 27% and 15%, or with signs −14%, −27% and −9% (mark 15%). That misses.", "Undoped oxides' lattice constants at room temperature, in r²SCAN+rVV10, PBEsol and the LDA: 12 values are off by a mean 0.2%, 0.3% and 1.2%, or with signs −0.2%, −0.3% and −1.2% (mark 0.5%). That passes.", "Undoped oxides' optical permittivity, which for the first method is PBEsol's on its structure, in r²SCAN+rVV10, PBEsol and the LDA: 7 values are off by a mean 15%, 16% and 15%, or with signs 15%, 16% and 15% (mark 10%). That misses.", "Undoped oxides' gaps, mostly optical ones, in HSE06, the dielectric-dependent hybrid, r²SCAN+rVV10, PBEsol and the LDA: 18 values are off by a mean 8%, 6%, 29%, 42% and 40%, or with signs −2.6%, 3.0%, −29%, −42% and −40% (mark 10%); 11 changes are off by 38%, 20%, 38%, 48% and 43% of their mean size (mark 50%); the sign is right in 10, 11, 10, 9 and 10 of 11 (mark 80%). That passes.", "Undoped SrTiO₃ is slightly ferroelectric here in r²SCAN+rVV10 and PBEsol, but not in the LDA, so a change that undoes this can raise its permittivity. The real crystal isn't polar even when cold, because of its ions' quantum motion, which is left out here.", "A ferroelectric cell's permittivity is that of one frozen domain. So a dopant or strain that makes it more polar can lower it here, and yet raise it at room temperature, by bringing the Curie point nearer. No such permittivity has a check against measurements.", "A finer k-mesh moved a soft mode's force constant by up to 0.1 eV/Å² in rutile, anatase and SrTiO₃, which is about 3% of a permittivity of 100, and 30% of one of 1,000. Equivalent axes can differ by as much. Four cases were repeated whole on finer meshes, which moved their gaps by under 1%.", "In the first 63 repeats in Quantum ESPRESSO, with other potentials, PBEsol's 1/ε differed by a median 3%. Soft crystals differed more: KTaO₃'s permittivity was about 330 here and 2,500 there, and BaO's 109 and 75.", "A doped cell is one arrangement, and not an average over them. So the arrangement, and the cell's shape, can decide the sign of a change, and of a trend with the share.", "The learned potential slightly favours polar forms. Of the first 135 cells that were searched again from another seed, two ended lower, by 1 and 4 meV per formula unit. "], "static_permittivity_along_a_b_c": {"r²SCAN+rVV10": [42.5, 19.0, 20.7], "PBEsol": [44.9, 19.7, 20.5], "LDA": [38.8, 23.0, 23.0]}, "mean_static_permittivity": {"r²SCAN+rVV10": 27.4, "PBEsol": 28.4, "LDA": 28.3}, "optical_permittivity_along_a_b_c": {"PBEsol on the r²SCAN+rVV10 structure": [5.31, 4.64, 4.89], "PBEsol": [5.3, 4.62, 4.87], "LDA": [5.45, 4.8, 5.07]}, "along a (the most polarisable axis in PBEsol)": {"static_permittivity's_numerical_range": {"r²SCAN+rVV10": [41.4, 43.6], "PBEsol": [43.7, 46.2], "LDA": [38.0, 39.6]}, "permittivity_between_fields_of_±1_MV_per_cm": {"r²SCAN+rVV10": 43.0, "PBEsol": 44.4, "LDA": 38.5}, "polarisation_gained_in_each_field_uC_per_cm2": {"r²SCAN+rVV10": [3.72, 3.72], "PBEsol": [3.85, 3.85], "LDA": [3.32, 3.32]}, "energy_stored_in_each_field_J_per_cm3": {"r²SCAN+rVV10": [1.82, 1.82], "PBEsol": [1.9, 1.9], "LDA": [1.64, 1.64]}}, "soft_mode_along_a_b_c_per_cm": {"r²SCAN+rVV10": [122, 118, 193], "PBEsol": [117, 112, 185], "LDA": [129, 113, 197]}, "its_share_of_the_ions'_permittivity": {"r²SCAN+rVV10": [0.22, 0.16, 0.13], "PBEsol": [0.18, 0.13, 0.17], "LDA": [0.13, 0.19, 0.1]}, "the_cell's_lowest_and_highest_optical_vibration_per_cm": {"PBEsol": [91, 846]}, "gap_eV": {"r²SCAN+rVV10": 2.92, "PBEsol": 2.52, "LDA": 2.41, "HSE06": 4.11, "dielectric-dependent hybrid": 4.41}, "dielectric-dependent_hybrid's_share_of_exact_exchange": 0.202, "space_group": {"r²SCAN+rVV10": "Cm, with a polar distortion", "PBEsol": "Cm, with a polar distortion", "LDA": "Cm, with a polar distortion"}, "a_b_c_A": {"r²SCAN+rVV10": [3.73, 4.027, 3.919], "PBEsol": [3.726, 4.033, 3.925], "LDA": [3.709, 3.967, 3.86]}, "angles_deg": {"r²SCAN+rVV10": [93.0, 90.0, 90.0], "PBEsol": [92.7, 90.0, 90.0], "LDA": [92.9, 90.0, 90.0]}, "volume_per_formula_unit_A3": {"r²SCAN+rVV10": 58.79, "PBEsol": 58.92, "LDA": 56.71}, "mean_polar_shift_of_Ti_along_a_b_c_A": {"r²SCAN+rVV10": [0.0, 0.12, -0.163], "PBEsol": [0.0, 0.119, -0.172], "LDA": [0.0, 0.103, -0.144]}, "polarisation_of_the_ions'_shifts_by_formal_charges_uC_per_cm2": {"r²SCAN+rVV10": 26.2, "PBEsol": 27.4, "LDA": 23.9}, "mean_angle_at_the_anions_that_join_octahedra_deg": {"r²SCAN+rVV10": 157.0, "PBEsol": 157.2, "LDA": 156.0}, "what_explains_them_in_r²SCAN+rVV10": {"by_element": {"Na": {"mean_bond_A": 2.492, "shortest_bond_A": 2.331, "coordination": 6.3, "largest_shift_A": 0.16, "mean_PBEsol_born_charge_along_a_b_c_e": [1.05, 1.16, 1.02]}, "Sr": {"mean_bond_A": 2.6, "shortest_bond_A": 2.504, "coordination": 8.6, "largest_shift_A": 0.24, "mean_PBEsol_born_charge_along_a_b_c_e": [2.44, 2.53, 2.65]}, "Ti": {"mean_bond_A": 1.885, "shortest_bond_A": 1.758, "coordination": 4.6, "largest_shift_A": 0.47, "mean_PBEsol_born_charge_along_a_b_c_e": [6.23, 4.81, 5.37]}, "O": {"largest_shift_A": 0.75, "mean_PBEsol_born_charge_along_a_b_c_e": [-2.9, -2.42, -2.62]}}, "framework's_bonds": {"ideal": 22, "lost": 1, "new": 0}, "cations_on_the_sites_beside_each_anion_vacancy": ["Ti Ti"], "valence_edge": {"over_the_mean_potential_at_the_oxygen_cores_eV": 122.3, "elements'_shares": {"O": 0.98}}, "conduction_edge": {"over_the_mean_potential_at_the_oxygen_cores_eV": 125.22, "elements'_shares": {"Ti": 0.94, "O": 0.05}}}, "changes": {"from": "perovskite SrTiO₃, stress-free", "1000 over the mean static permittivity": {"r²SCAN+rVV10": 35.0, "PBEsol": 32.2, "LDA": 33.9, "methods_agree_on_the_sign": "yes"}, "the permittivity between fields of ±1 MV/cm along the most polarisable axis": {"r²SCAN+rVV10": -196.0, "PBEsol": -222.6, "LDA": -156.5, "methods_agree_on_the_sign": "yes"}, "the gap, in eV": {"r²SCAN+rVV10": 0.54, "PBEsol": 0.4, "LDA": 0.43, "HSE06": 0.62, "dielectric-dependent hybrid": 0.99, "methods_agree_on_the_sign": "yes"}}, "r²SCAN+rVV10_structure": {"cell_A": [[3.73, 4.026, -0.102], [3.73, -4.026, 0.102], [0.0, 0.205, -7.836]], "fractional_positions": {"Na": "0.0061 0.9864 0.4789; 0.5136 0.4939 0.4789", "Sr": "0.9862 0.0069 0.0244; 0.4931 0.5138 0.0244", "Ti": "0.0548 0.4452 0.7400; 0.9912 0.5088 0.2891; 0.4998 0.0002 0.7544; 0.4968 0.0032 0.2744", "O": "0.9612 0.5388 0.5219; 0.9363 0.5637 0.9348; 0.2731 0.2269 0.8049; 0.4494 0.0506 0.5010; 0.2170 0.2830 0.2436; 0.5253 0.9747 0.9902; 0.3549 0.6803 0.7265; 0.2177 0.7724 0.2336; 0.8197 0.1451 0.7265; 0.7276 0.2823 0.2336; 0.7262 0.7738 0.2688"}}, "run_times": ["a search with the learned potential PET-MAD (19 atoms): 172 s on 16 vCPUs (AMD EPYC).", "a search with the learned potential PET-MAD (19 atoms): 209 s on 32 vCPUs (AMD EPYC).", "PBEsol relaxation in VASP, 5 runs (19 atoms): 156 to 1,149 s each on 16 vCPUs (AMD EPYC, Intel Xeon).", "PBEsol forces on displaced atoms in VASP, 4 runs (19 atoms): 757 to 1,202 s each on 16 vCPUs (AMD EPYC).", "r²SCAN+rVV10 relaxation in VASP (19 atoms): 1,090 s on 16 vCPUs (AMD EPYC).", "PBEsol permittivity and Born charges by perturbation theory in VASP, 2 runs (19 atoms): 569 to 654 s each on 16 vCPUs (AMD EPYC, Intel Xeon).", "r²SCAN+rVV10 forces on displaced atoms in VASP, 5 runs (19 atoms): 501 to 1,254 s each on 16 vCPUs (AMD EPYC, Intel Xeon).", "r²SCAN+rVV10 forces on a crystal that slides across the grid in VASP, 2 runs (19 atoms): 272 to 935 s each on 16 vCPUs (AMD EPYC, Intel Xeon).", "r²SCAN+rVV10 relaxation under constant forces in VASP (19 atoms): 1,072 s on 16 vCPUs (AMD EPYC).", "r²SCAN+rVV10 levels on a fine mesh in VASP (19 atoms): 303 s on 16 vCPUs (AMD EPYC).", "PBEsol relaxation under constant forces in VASP (19 atoms): 185 s on 16 vCPUs (Intel Xeon).", "PBEsol levels on a fine mesh in VASP, 2 runs (19 atoms): 154 to 174 s each on 16 vCPUs (AMD EPYC, Intel Xeon).", "LDA relaxation in VASP (19 atoms): 246 s on 16 vCPUs (AMD EPYC).", "LDA forces on displaced atoms in VASP (19 atoms): 805 s on 16 vCPUs (AMD EPYC).", "LDA permittivity and Born charges by perturbation theory in VASP (19 atoms): 623 s on 16 vCPUs (AMD EPYC).", "LDA relaxation under constant forces in VASP (19 atoms): 166 s on 16 vCPUs (AMD EPYC).", "LDA levels on a fine mesh in VASP (19 atoms): 158 s on 16 vCPUs (AMD EPYC).", "HSE06 single point in VASP (19 atoms): 629 s on 32 vCPUs (Intel Xeon).", "dielectric-dependent hybrid single point in VASP (19 atoms): 313 s on 32 vCPUs (Intel Xeon)."]}